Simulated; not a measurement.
{"formula": "Fr2RbCoF6", "space_group": "Immm", "property": "band gap", "method": {"name": "HSE06, without phonons or spin–orbit coupling, but for the values that name the coupling", "program": "dft", "known_error": "In our tests on 44 magnetic insulators of 3d metals, HSE06 missed the measured gap, mostly an edge of absorption, by 0.7 eV on average, and was usually too wide."}, "notes": ["Whether the gap is direct is judged in the zone of the magnetic cell, which is twice as large as the crystal's primitive cell and folds its bands.", "Excitations within a partly filled d shell can absorb light far below this gap.", "That is with the moments along c, and is only an estimate, since a magnet's band edges may be other states in the two methods.", "The remaining notes are on the crystal's structure and ground state.", "Nearly all the compounds of Fr from which the hull is built are copies of like elements' compounds, so a missing competing phase is likelier than usual.", "r²SCAN+U can choose the wrong magnetic order, or give one to a crystal that really has none.", "With a U, an order of the d orbitals can distort a crystal far more than it really does."], "caution": "The crystal's structure or ground state is in some doubt; see the notes after the results.", "structure": {"cell": {"a": 6.514, "b": 6.555, "c": 9.312}, "sites": [["Fr", "4i", 0, 0, 0.2507], ["Rb", "2b", 0, 0.5, 0.5], ["Co", "2d", 0.5, 0, 0.5], ["F", "4j", 0.5, 0, 0.2901], ["F", "8n", 0.2049, 0.2902, 0]], "relaxed_in": "r²SCAN+U (U = 2.3 eV on Co)", "starting_structure": "a guess, made by putting other elements into another crystal's structure, with its cell estimated from like compounds, by learned potentials and a fit to DFT's volumes"}, "values": {"band_gap_eV": 4.06, "gap_type": "indirect, but nearly direct", "least_direct_gap_eV": 4.09, "band_gap_with_spin_orbit_eV": 4.02, "sizes_of_the_largest_moments_within_atomic_spheres_μB": {"Co": 3.22, "F": 0.1}}, "ground_state": {"method": "r²SCAN+U", "program": "dft", "energy_above_hull_meV_per_atom": 0, "band_gap_eV": 2.49, "band_gap_with_spin_orbit_eV": 2.45, "magnetic_order": "antiferromagnetic", "kind_of_order_is_decided_in_this_method": false}, "notes_on_the_results": {"notes": ["The gap with spin–orbit coupling is HSE06's, less the 0.04 eV that the coupling takes from the gap in r²SCAN+U on this structure.", "The remaining notes are on the crystal's structure and ground state.", "The crystal's structure is within 0.1 Å of space group Fm-3m.", "The crystal's relaxation began in space group Fm-3m with 10 atoms in the primitive cell, and didn't keep that symmetry.", "The magnetic order is undecided, since the lowest states are too close to rank with confidence."]}, "run_times": {"this_property": ["HSE06 single point with band energies (20 atoms, 15 k-points, bands at 3 k-points, spin-polarised): 44 s on 32 vCPUs (Intel Xeon)."]}}